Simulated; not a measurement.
{"formula": "Zr3Rh7Si4", "space_group": "C2/m", "property": "core-level shift in X-ray photoemission", "of": {"line": "Rh 3d", "reference": "rhodium, in space group 225"}, "method": {"name": "r²SCAN without spin–orbit coupling, with a core electron lifted to the Fermi level on one atom in a supercell of 42 atoms, and the valence electrons relaxed (ΔSCF). Our own script subtracts the reference crystal's result", "program": "VASP 6.6.1", "known_error": "In our tests on 43 lines of metals it missed the measured shifts by 0.3 eV on average, and Pd's and Pt's in intermetallics were about 0.6 too high."}, "notes": ["The sites of Rh are numbered as the structure lists them, and a value without a site is the mean over its atoms.", "A positive shift is a higher binding energy than the reference's. The initial-state part is from the level's depth in the ground state, and the screening part is positive where the hole is screened less well than in the reference. Satellites, vibrations and surfaces are left out.", "The level's depth is from the crystal's own cell, and the screening part from two runs of the supercell with the same settings, with the hole and without. There the hole's atom is a species of its own, and the others may have softer PAW files.", "The reference was calculated at its measured structure."], "structure": {"cell": {"a": 14.673, "b": 3.893, "c": 8.95, "beta": 124.12}, "sites": [["Zr", "2a", 0, 0, 0], ["Zr", "4i", 0.3288, 0, 0.335], ["Rh", "2c", 0, 0, 0.5], ["Rh", "4i", 0.1652, 0, 0.4273], ["Rh", "4i", 0.3045, 0, 0.9583], ["Rh", "4i", 0.4937, 0, 0.7211], ["Si", "4i", 0.1118, 0, 0.8352], ["Si", "4i", 0.3345, 0, 0.7282]], "relaxed_in": "r²SCAN", "starting_structure": "a calculated one from the Alexandria database"}, "values": {"binding_energy_from_the_fermi_level_eV": 307.35, "binding_energy_shift_eV": 0.15, "initial_state_part_eV": -0.18, "screening_part_eV": 0.33, "binding_energy_from_the_fermi_level_by_site_eV": {"Rh1": 307.22, "Rh2": 307.4, "Rh3": 307.36, "Rh4": 307.37}, "binding_energy_shift_by_site_eV": {"Rh1": 0.02, "Rh2": 0.2, "Rh3": 0.16, "Rh4": 0.17}, "initial_state_part_by_site_eV": {"Rh1": -0.22, "Rh2": -0.17, "Rh3": -0.19, "Rh4": -0.14}, "screening_part_by_site_eV": {"Rh1": 0.24, "Rh2": 0.37, "Rh3": 0.35, "Rh4": 0.32}, "counted_from": "the Fermi level", "reference_counted_from": "the Fermi level"}, "ground_state": {"method": "r²SCAN", "program": "our DFT code", "energy_above_hull_meV_per_atom": 0, "magnetic_order": "none"}, "run_times": {"this_property": ["VASP, r²SCAN ground state with its core levels, 2 runs: 19 s (1 atom, 25×25×25 k-mesh) and 9.2 min (14 atoms, 432 k-points) on 16 vCPUs.", "VASP, r²SCAN ΔSCF core-level binding energy from a ground state and a core-hole run, 5 runs: from 7.0 min (27 atoms, 4×4×4 k-mesh) to 13 min (42 atoms, 45 k-points) on 16 vCPUs, summing to 54 min.", "Together these used 17 vCPU-hours.", "Its runs, timed or not, include those on its reference."]}}